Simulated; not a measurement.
{"formula": "Rb2TlNi3F12", "space_group": "R-3m", "property": "band gap", "method": {"name": "HSE06, without phonons or spin–orbit coupling", "program": "dft", "known_error": "In our tests HSE06 left no gap in two magnets that are measured to have one of about 1 eV or more."}, "notes": ["The calculation keeps the crystal's symmetry, so it could miss a gap that needs orbitals or charges to order, or atoms to pair.", "The remaining notes are on the crystal's structure and ground state.", "r²SCAN+U can choose the wrong magnetic order, or give one to a crystal that really has none."], "caution": "The crystal's structure or ground state is in some doubt; see the notes after the results.", "structure": {"cell": {"a": 7.243, "c": 18.216}, "sites": [["Rb", "6c", 0, 0, 0.3881], ["Tl", "3a", 0, 0, 0], ["Ni", "9d", 0.5, 0, 0.5], ["F", "18h", 0.1298, 0.8702, 0.1741], ["F", "18h", 0.1527, 0.8473, 0.9429]], "relaxed_in": "r²SCAN+U (U = 2.4 eV on Ni)", "starting_structure": "a calculated one from the Alexandria database"}, "values": {"band_gap_eV": 0.0, "sizes_of_the_largest_moments_within_atomic_spheres_μB": {"Ni": 1.52}}, "ground_state": {"method": "r²SCAN+U", "program": "dft", "energy_above_hull_meV_per_atom": 21, "band_gap_eV": 0.0, "band_gap_with_spin_orbit_eV": 0.0, "magnetic_order": "antiferromagnetic", "kind_of_order_is_decided_in_this_method": false}, "notes_on_the_results": {"notes": ["The bands touch, cross or nearly do, so any gap is under 0.05 eV.", "The band edges aren't followed once the gap has closed, so how far the bands overlap or have crossed is unknown.", "The remaining notes are on the crystal's structure and ground state.", "The magnetic order is undecided, since the lowest states are too close to rank with confidence.", "The crystal comes out as a metal with its U, which suits insulators: a U favours moments, and an order of charges or orbitals that would open a gap can be missed."]}, "run_times": {"this_property": ["HSE06 single point with band energies, 2 runs (36 atoms, 32 k-points, bands at 1 k-point, spin-polarised): 94 s to 2.9 min each on 32 vCPUs (Intel Xeon).", "PBEsol+U single point, 2 runs (36 atoms, 4 k-points, spin-polarised): 12 to 13 s each on 4 vCPUs (Intel Xeon).", "PBEsol+U search for the lowest filling of the orbitals (36 atoms, 4 k-points, spin-polarised, light settings): 15 s on 4 vCPUs (Intel Xeon).", "Together these used 2.4 vCPU-hours."]}}